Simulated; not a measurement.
{"formula": "KMgSb", "space_group": "P4/nmm", "property": "electronic permittivity and Born charges", "method": {"name": "HSE06 perturbation theory, with the ions held, on the structure from r²SCAN+rVV10", "program": "dft", "known_error": "In our tests of HSE06 on 19 crystals without moments, the electronic permittivity was typically 2% from the measured one, and at worst 35% too low."}, "notes": ["The indices and the reflectance, at normal incidence, hold well below the gap and above the vibrations, and the polarisability is by Clausius and Mossotti's relation. A single permittivity is a mean over directions, and the single index and the reflectance follow from the mean electronic permittivity. The principal indices are listed lowest first, and the birefringence is their spread.", "Tensors have x along a and y in the plane of a and b, and a Born tensor is that of the atom at its site's listed position, with a row for each direction of the field.", "The structure's stability wasn't tested in HSE06.", "The values leave out spin–orbit coupling.", "The remaining notes are on the crystal's structure and ground state.", "The gap in r²SCAN+rVV10 is typically 20 to 30% too narrow, by our tests.", "With spin–orbit coupling a gap in r²SCAN+rVV10 is usually too narrow, so it needn't be nearer the real one than the gap without."], "values": {"electronic_permittivity": 6.67, "refractive_index": 2.58, "principal_refractive_indices": [2.339, 2.697, 2.697], "birefringence": 0.358, "reflectance_below_the_gap": 0.195, "electronic_polarisability_Å3_per_formula_unit": 14.7, "electronic_permittivity_tensor": [[7.28, 0, 0], [0, 7.28, 0], [0, 0, 5.47]], "born_charges_e": [{"site": "K", "mean": 1.16, "tensor": [[1.05, 0, 0], [0, 1.05, 0], [0, 0, 1.39]]}, {"site": "Mg", "mean": 1.48, "tensor": [[1.96, 0, 0], [0, 1.96, 0], [0, 0, 0.53]]}, {"site": "Sb", "mean": -2.65, "tensor": [[-3.01, 0, 0], [0, -3.01, 0], [0, 0, -1.92]]}]}, "structure": {"origin_choice": 2, "cell": {"a": 4.798, "c": 8.18}, "sites": [["K", "2c", 0.25, 0.25, 0.353], ["Mg", "2a", 0.75, 0.25, 0], ["Sb", "2c", 0.25, 0.25, 0.7987]], "relaxed_in": "r²SCAN+rVV10", "starting_structure": "a measured one from the Crystallography Open Database"}, "ground_state": {"method": "r²SCAN+rVV10", "program": "dft", "energy_above_hull_meV_per_atom": 0, "magnetic_order": "none"}, "run_times": {"this_property": ["HSE06 single point (6 atoms, 36 k-points): 12 s on 16 vCPUs (AMD EPYC).", "HSE06 DFPT permittivity and Born charges with their ground state (6 atoms, 36 k-points, 600-point k-mesh for the field's response in a reduced basis, 864-point k-mesh for the sum of the electric susceptibility, 18-point k-mesh for the exact exchange in that response): 11 min on 16 vCPUs (AMD EPYC).", "Together these used 3.1 vCPU-hours."]}}